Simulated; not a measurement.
{"formula": "C10H10AgBF4N4S", "space_group": "P2_12_12", "property": "relaxed structure and formation energy", "method": {"name": "r²SCAN+rVV10", "program": "dft", "known_error": "On molecular and organic crystals with hydrogen in our tests, none with a Hubbard U, it put 14 formation energies 0.1 eV per atom below their measured enthalpies, and made volumes 5% too small, on average. Its competing phases and elements may have used any of our builds. Put on one zero, their energies agreed within 0.13 meV per atom in nine of ten, but about one magnetic run in fifty ended in another state."}, "notes": ["DFT took every step of the relaxation. No distortion of lower symmetry was looked for, except any that an order of spins or orbitals brings, so the crystal may be unstable against one.", "The hull is built from a list of measured and predicted phases of these elements, in the same method. Most of those were relaxed by a learned potential and then loosely by DFT, which in a few left the potential's cell as it was.", "In our tests the cohesive energies of 22 transition metals missed by 0.4 eV per atom on average, and a compound carries its elements' errors in proportion.", "The formation energy leaves out zero-point energy, which matters with so much hydrogen.", "An organic compound can lie far above the hull and still keep, since its bonds change only over high barriers.", "The groups are judged by their atoms' distances, and leave out bonds to metals.", "A label such as C1 counts that element's sites, in the structure's order.", "Our list of phases has no other structure of this formula, so none was compared.", "r²SCAN+rVV10 puts Cu's and Ag's filled d levels too high, so such a compound's gap is typically 0.6 to 1.1 eV too narrow, and can close."], "values": {"formation_energy_eV_per_atom": -0.507, "energy_above_hull_meV_per_atom": 227, "cohesive_energy_eV_per_atom": 4.89, "band_gap_eV": 2.91, "gap_is_direct": false, "least_direct_gap_eV": 2.92, "density_g_per_cm3": 2.15, "volume_Å3_per_atom": 10.27, "magnetic_order": "none", "covalent_groups_of_non_metals_per_formula_unit": {"BF4": 1, "C10H10N4S": 1}, "dimensions_of_bonding": 2, "is_polar": false, "nearest_neighbours_Å": {"C–H": 1.08, "C–N": 1.33, "B–F": 1.4, "C–S": 1.81, "Ag–N": 2.29}, "neighbours": {"Ag": "4 N (2 at 2.29 and 2 at 2.31 Å) [AgN₄ tetrahedron, angles 105 to 117°]", "B": "4 F (2 at 1.40 and 2 at 1.41 Å)", "C1": "1 H at 1.08 Å, 1 N at 1.34 Å and 1 C at 1.38 Å (N–C–C 122°)", "C2": "1 H at 1.08 Å and 2 C at 1.38 and 1.39 Å (C–C–C 118°)", "C3": "2 H at 1.09 Å (109° apart), 1 C at 1.49 Å and 1 S at 1.81 Å (C–C–S 114°)", "C4": "1 H at 1.08 Å and 2 N at 1.33 Å (N–C–N 126°)", "C5": "1 N at 1.34 Å and 2 C at 1.39 and 1.49 Å", "N1 and N2": "2 C at 1.33 to 1.34 Å (117 to 118° apart) and 1 Ag at 2.29 to 2.31 Å", "H1, H2, H3, H4 and H5": "1 C at 1.08 to 1.09 Å", "S": "2 C at 1.81 Å (103° apart)", "F1 and F2": "1 B at 1.40 to 1.41 Å"}, "lowest_mixture_of_other_formulas": [{"formula": "NH4F", "space_group": "P-43m", "share_of_atoms": 0.387, "formation_energy_eV_per_atom": -0.962, "structure_is_from": "our own calculations"}, {"formula": "C", "share_of_atoms": 0.323}, {"formula": "BNH3F3", "space_group": "Pbca", "share_of_atoms": 0.172, "formation_energy_eV_per_atom": -1.88, "structure_is_from": "the Materials Project"}, {"formula": "N2", "space_group": "P4_2/mnm", "share_of_atoms": 0.032, "formation_energy_eV_per_atom": -0.047, "structure_is_from": "the Materials Project"}, {"formula": "AgS2", "space_group": "Pa-3", "share_of_atoms": 0.032, "formation_energy_eV_per_atom": -0.093, "structure_is_by_analogy": true}, {"formula": "Ag2S", "space_group": "P2_1/c", "share_of_atoms": 0.032, "formation_energy_eV_per_atom": -0.107, "structure_is_from": "the Materials Project"}, {"formula": "BN", "space_group": "P6_3/mmc", "share_of_atoms": 0.021, "formation_energy_eV_per_atom": -1.409, "structure_is_from": "the Materials Project"}], "energy_above_that_mixture_meV_per_atom": 227}, "structure": {"cell": {"a": 7.498, "b": 8.488, "c": 10.007}, "sites": [["Ag", "2a", 0, 0, 0.0134], ["B", "2b", 0, 0.5, 0.2803], ["C", "4c", 0.0353, 0.2201, 0.744], ["C", "4c", 0.123, 0.3313, 0.6677], ["C", "4c", 0.1732, 0.0682, 0.3381], ["C", "4c", 0.1631, 0.319, 0.9322], ["C", "4c", 0.2323, 0.4387, 0.7337], ["N", "4c", 0.0546, 0.2139, 0.8773], ["N", "4c", 0.2473, 0.9306, 0.1331], ["H", "4c", 0.0555, 0.8642, 0.6994], ["H", "4c", 0.106, 0.3375, 0.5602], ["H", "4c", 0.1195, 0.1551, 0.2684], ["H", "4c", 0.179, 0.3151, 0.0398], ["H", "4c", 0.2349, 0.6277, 0.5938], ["S", "2a", 0, 0, 0.4503], ["F", "4c", 0.0393, 0.6304, 0.1993], ["F", "4c", 0.1481, 0.4654, 0.3614]], "relaxed_in": "r²SCAN+rVV10", "before_relaxation": {"source": "a measured one from the Crystallography Open Database", "space_group": "P2_12_12", "cell": {"a": 7.608, "b": 8.883, "c": 9.914}, "sites": [["Ag", "2a", 0, 0, 0.0021], ["B", "2b", 0, 0.5, 0.2811], ["C", "4c", 0.0451, 0.2239, 0.741], ["C", "4c", 0.126, 0.3361, 0.6681], ["C", "4c", 0.1712, 0.0617, 0.3325], ["C", "4c", 0.1821, 0.3036, 0.9307], ["C", "4c", 0.2379, 0.4337, 0.7364], ["N", "4c", 0.0723, 0.2066, 0.8739], ["N", "4c", 0.234, 0.9164, 0.1306], ["H", "4c", 0.0307, 0.8419, 0.6968], ["H", "4c", 0.1065, 0.3464, 0.5759], ["H", "4c", 0.12, 0.1273, 0.2648], ["H", "4c", 0.2027, 0.2919, 0.0226], ["H", "4c", 0.2427, 0.6198, 0.6174], ["S", "2a", 0, 0, 0.447], ["F", "4c", 0.0179, 0.6263, 0.2014], ["F", "4c", 0.1472, 0.4881, 0.3615]]}}, "measured": ["Measured at 88 K: a = 7.608 Å, b = 8.883 Å and c = 9.914 Å (Black et al., Chemical communications (Cambridge, England), 2007; COD 7102052). The relaxed volume is 4.9% smaller. In the measured cell, the relaxed fractional coordinates put every atom but H within 0.21 Å of its measured place, and every H within 0.33 Å. A measured place of H is often rough, above all where it was found with X-rays, which hardly see H and put it too near the atom that it is bonded to."], "notes_on_the_results": {"notes": ["The strongest bonds, judged by their lengths, form layers and separate BF₄ groups, and the shortest contact between those is H–F at 2.28 Å. Between atoms other than H it is C–F at 3.04 Å.", "Started from a learned potential's guess instead, DFT ends with 40 of the 62 atoms over 0.15 Å from the places that are given, by up to 1.08 Å for F, in a cell that is strained by up to 6%. That is 125 meV higher for all 62 atoms together.", "The formation energy is relative to fcc Ag, α-rhombohedral B, graphite, N₂ molecules, H₂ molecules, orthorhombic S₈ and F₂ molecules.", "The NH₄F in the mixture lies 11 meV per atom below a measured form, which is in space group P6_3mc (COD 2107259).", "No moments survive from a start with parallel spins.", "The band gap is indirect, from the zone-boundary point k = (0.5, 0.5, 0) to the zone-boundary point k = (0.5, 0.5, 0.5). The least direct gap lies at the zone-boundary point k = (0.5, 0.5, 0). Here k is in the reciprocal axes of the conventional cell."]}, "run_times": {"relaxation_and_ground_state": ["The learned potential PET-MAD, first guess at the structure, which DFT may not use (62 atoms): 95 s on 4 vCPUs (AMD EPYC).", "r²SCAN+rVV10 single point, 2 runs (62 atoms, 3×3×3 k-mesh, spin-polarised): 26 to 27 s each on 16 vCPUs (AMD EPYC).", "r²SCAN+rVV10 relaxation, 6 runs (62 atoms): from 24 s (72 k-points, 2 steps) to 70 s (3×3×3 k-mesh, 14 steps) on 16 vCPUs (AMD EPYC), summing to 4.5 min.", "r²SCAN+rVV10 single point with band energies, 2 runs (62 atoms, 3×3×3 k-mesh): 21 s (bands at 15 k-points) and 32 s (bands at 44 k-points) on 16 vCPUs (AMD EPYC).", "Together these used 1.8 vCPU-hours."]}}